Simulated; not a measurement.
{"formula": "Ba3Ca2(PO4)3F", "space_group": "P6_3/m", "property": "Bader charges", "method": {"name": "r²SCAN, with Bader's analysis of the density", "program": "our DFT code", "known_error": "In our tests on over 100 crystals, our DFT code's and VASP's mean charges of an element differed by 0.01 e in the median, and by about 0.3 e at most, in perchlorates, where our DFT code's match a calculation with all the electrons."}, "notes": ["A Bader charge is not an oxidation state: in a salt it's usually smaller, and in an alloy it also counts how the atoms share the space.", "Our own script averages the atoms' charges, and gives any maximum of the density on a bond between two like atoms of a non-metal or metalloid to those atoms.", "The remaining notes are on the crystal's structure and ground state.", "The gap in r²SCAN is typically 20 to 30% too narrow, by our tests."], "structure": {"cell": {"a": 9.851, "c": 7.427}, "sites": [["Ba", "6h", 0.0263, 0.2655, 0.25], ["Ca", "4f", "1/3", "2/3", 0.5043], ["P", "6h", 0.4178, 0.3827, 0.25], ["O", "6h", 0.1399, 0.6247, 0.25], ["O", "6h", 0.5465, 0.1443, 0.25], ["O", "12i", 0.0732, 0.3514, 0.5825], ["F", "2a", 0, 0, 0.25]], "relaxed_in": "r²SCAN", "starting_structure": "a calculated one from the Open Quantum Materials Database"}, "values": {"mean_charges_e": {"Ba": 1.67, "Ca": 1.68, "P": 3.86, "O": -1.59, "F": -0.85}, "mean_basin_volumes_Å3": {"Ba": 23.6, "Ca": 12.8, "P": 2.8, "O": 15.8, "F": 17.8}}, "ground_state": {"method": "r²SCAN", "program": "our DFT code", "energy_above_hull_meV_per_atom": 28, "magnetic_order": "none"}, "run_times": {"this_property": ["Our DFT code, r²SCAN single point with Bader charges (42 atoms, 80 k-points): 29 s on 16 vCPUs (Intel Xeon)."]}}